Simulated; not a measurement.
{"formula": "Ni6RhCu", "space_group": "Fmmm", "property": "plasma frequency and Fermi velocity", "method": {"name": "r²SCAN", "program": "The DFT code and BoltzTraP2 26.3.1", "known_error": "In our tests on 28 metals, its plasma frequencies missed the measured ones by 13% in the median and were mostly too high, most of all in the magnets Fe and FeSn, at 1.7 and 2.6 times the measured."}, "notes": ["BoltzTraP2 interpolated the bands from 2970 irreducible k-points. The sums over the Fermi surface are at 300 K, without spin–orbit coupling. The plasma frequency is Drude's, unscreened. All electrons are taken to have one mean free path λ, which isn't calculated. Correlations that make electrons heavier are left out.", "These are the figures of the magnetic order that is given, and can change much with that order.", "The remaining notes are on the crystal's structure and ground state.", "r²SCAN can give a metal moments that are too large, or that the real one lacks, and can choose the wrong order."], "caution": "The crystal's structure or ground state is in some doubt; see the notes after the results.", "structure": {"cell": {"a": 5.013, "b": 7.076, "c": 10.048}, "sites": [["Ni", "8i", 0, 0, 0.2512], ["Ni", "16j", 0.25, 0.25, 0.1295], ["Rh", "4a", 0, 0, 0], ["Cu", "4b", 0, 0, 0.5]], "relaxed_in": "r²SCAN", "starting_structure": "a calculated one from the Alexandria database"}, "values": {"plasma_frequency_eV": 5.23, "rms_fermi_velocity_1e5_m_per_s": 3.3, "resistivity_times_mean_free_path_1e-16_ohm_m2": 8.14, "lowest_plasma_frequency_eV": 5.17, "highest_plasma_frequency_eV": 5.33, "resistivity_times_mean_free_path_along_best_axis_1e-16_ohm_m2": 6.97, "resistivity_times_mean_free_path_along_worst_axis_1e-16_ohm_m2": 9.34, "spin_polarisation_of_current_percent": 50}, "ground_state": {"method": "r²SCAN", "program": "dft", "energy_above_hull_meV_per_atom": 29, "magnetic_order": "ferromagnetic"}, "notes_on_the_results": {"notes": ["The plasma frequency is 5.33 eV along a, 5.18 along c and 5.17 along b, with a root mean square of 5.23.", "The resistivity times λ is 6.97 × 10⁻¹⁶ Ω m² along a, 8.48 along b and 9.34 along c, with a harmonic mean of 8.14.", "The mean plasma frequency is 4.53 eV for the majority spin and 2.61 eV for the minority spin, which add in squares. In these sums the two spins have 0.15 and 0.92 states per eV and atom, with root-mean-square velocities of 7.62 and 1.78 × 10⁵ m/s. With one relaxation time, the current's spin polarisation is 50%, in favour of the majority spin.", "The remaining notes are on the crystal's structure and ground state.", "The ground state leaves out spin–orbit coupling, which is strong on Rh, and can change or remove the moments, and with them the order and any gap."]}, "run_times": {"this_property": ["r²SCAN single point with band energies, 15 runs (8 atoms, 1,024 k-points, spin-polarised): from 12 s (bands at 175 k-points) to 40 s (bands at 408 k-points) on 16 vCPUs, summing to 5.2 min.", "BoltzTraP2, band interpolation and Boltzmann transport, 4 runs (8 atoms): from 36 s (17 bands, 175 irreducible k-points) to 82 s (18 bands, 2,970 irreducible k-points) on 4 vCPUs (Intel Xeon), summing to 3.2 min.", "Together these used 96 vCPU-minutes."]}}